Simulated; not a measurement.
{"formula": "Cr6C3N", "space_group": "C2/m", "property": "electric field gradients and quadrupole couplings", "method": {"name": "r²SCAN", "program": "dft", "known_error": "In our tests on 74 crystals, none a known magnet or with a U, 83 quadrupole couplings lay typically 10% from the measured ones, but small ones can be far off, and in four salts with nearly degenerate d orbitals Fe's Mössbauer splittings were mostly 1.6 to 3 times too large."}, "notes": ["The gradients are for atoms at rest. Vzz is the tensor's principal value of largest size. A coupling is the size of eQVzz/h, for the isotope's tabulated quadrupole moment Q (Stone, IAEA, INDC(NDS)-0833, 2021). A site's number counts its element's sites in the structure's order.", "The gradients are those of the magnetic state, whose order, uneven filling of the orbitals or slight distortion can give a site a gradient or an asymmetry that the structure's symmetry forbids. Where it makes a site's atoms differ, the largest is given. An NQR line leaves out the hyperfine field of that order, which would split it.", "The remaining notes are on the crystal's structure and ground state.", "r²SCAN can give a metal moments that are too large, or that the real one lacks, and can choose the wrong order.", "r²SCAN puts the magnetic metals Cr, Fe and Co too low in energy beside many of their compounds, so this crystal's energy above the hull may be too high."], "caution": "Some of these results are doubtful; see the notes after them.", "values": {"sites": {"Cr1": {"Vzz_1e21_V_per_m2": 1.81, "asymmetry": 0.71, "isotope": "53Cr", "quadrupole_coupling_size_MHz": 6.56, "highest_NQR_line_MHz": 3.55}, "Cr2": {"Vzz_1e21_V_per_m2": 2.38, "asymmetry": 0.93, "isotope": "53Cr", "quadrupole_coupling_size_MHz": 8.62, "highest_NQR_line_MHz": 4.89}, "Cr3": {"Vzz_1e21_V_per_m2": 2.22, "asymmetry": 1.0, "isotope": "53Cr", "quadrupole_coupling_size_MHz": 8.04, "highest_NQR_line_MHz": 4.64}, "C1": {"Vzz_1e21_V_per_m2": 0.26, "asymmetry": 0.44}, "C2": {"Vzz_1e21_V_per_m2": 0.81, "asymmetry": 0.55}, "N": {"Vzz_1e21_V_per_m2": -0.73, "asymmetry": 0.92, "Vzz_axis": "at 59° to its shortest bond (to Cr)", "isotope": "14N", "quadrupole_coupling_size_MHz": 0.362, "highest_NQR_line_MHz": 0.355}}}, "structure": {"cell": {"a": 9.458, "b": 2.804, "c": 7.091, "beta": 94.93}, "sites": [["Cr", "4i", 0.0883, 0, 0.2615], ["Cr", "4i", 0.3546, 0, 0.4039], ["Cr", "4i", 0.3594, 0, 0.0615], ["C", "2a", 0, 0, 0], ["C", "4i", 0.2595, 0, 0.7839], ["N", "2c", 0, 0, 0.5]], "relaxed_in": "r²SCAN", "starting_structure": "a calculated one from the Alexandria database"}, "ground_state": {"method": "r²SCAN", "program": "dft", "energy_above_hull_meV_per_atom": 66, "magnetic_order": "antiferromagnetic"}, "notes_on_the_results": {"notes": ["By Löwdin's projections, N's p orbital along the axis of Vzz holds 1.43 electrons, and the two across it 1.41 each on average. These counts move charge from anions to cations, so they compare only between sites with like neighbours, and to about 0.03 electron. In our tests an imbalance of under 0.2 electron followed the gradient poorly.", "At Cr1, Cr2, Cr3, C1 and C2, a coarser mesh of k-points may change the gradient by up to a quarter, or by 0.04 × 10²¹ V/m² where it is small.", "Where the asymmetry is near 1, Vzz's sign and axis say little.", "The remaining notes are on the crystal's structure and ground state.", "In its magnetic order, a distortion strains the crystal by up to 0.5% and shifts atoms by up to 0.02 Å, which is averaged out in the structure that is given."]}, "run_times": {"this_property": ["r²SCAN single point with electric field gradients, 2 runs (20 atoms, spin-polarised): 2.3 min (480 k-points) and 4.8 min (1,040 k-points) on 16 vCPUs (AMD EPYC).", "r²SCAN single point (20 atoms, 576 k-points, spin-polarised): 4.5 min on 16 vCPUs (AMD EPYC).", "Together these used 3.1 vCPU-hours."]}}